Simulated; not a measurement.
{"formula": "CuPd2F6", "space_group": "C2/c", "property": "magnetic ordering temperature, exchange couplings and magnons", "method": {"name": "r²SCAN+U+rVV10 (U = 3 eV on Cu) fit to collinear orders' energies, with a classical Monte Carlo", "program": "The DFT code and UppASD 6.0.2", "known_error": "Our tests had too few crystals with such spins to give its error."}, "notes": ["These values belong to the calculated collinear order, which may well not be the real one, and another order would have others.", "The couplings are from the energies of collinear orders, with the relaxed crystal held. 14 runs were made, in cells of up to 36 atoms. The k-meshes have 40 to 75 points.", "The Curie–Weiss temperature is much rougher than an ordering temperature, and can have the wrong sign where couplings compete.", "With the same couplings, quantum spins S would have mean-field and Curie–Weiss temperatures (S + 1)/S times as large as these classical ones.", "With a U the couplings and magnons may still be too strong. Classical spins order too low, which can hide that in the temperature.", "The remaining notes are on the crystal's structure and ground state.", "In our tests on five chlorides and bromides, the gap in r²SCAN with a U was up to 1.5 eV too narrow. We have tested no fluoride, whose gap may be several eV too narrow.", "r²SCAN+U+rVV10 can choose the wrong magnetic order, or give one to a crystal that really has none.", "Where Cu is beyond divalent, the gap and the moments can be false: r²SCAN with a U gave both to LaCuO₃, whose films are paramagnetic metals (Wang et al., arXiv:2504.07369, 2025)."], "caution": "Some of these results are doubtful; see the notes after them.", "values": {"neel_temperature_K": null}, "structure": {"cell": {"a": 10.283, "b": 8.503, "c": 5.849, "beta": 109.96}, "sites": [["Cu", "4e", 0, -0.0067, 0.25], ["Pd", "8f", 0.2349, 0.4147, 0.7541], ["F", "8f", 0.1176, 0.4965, 0.9373], ["F", "8f", 0.1244, 0.1621, 0.9341], ["F", "8f", 0.1307, 0.1518, 0.4067]], "relaxed_in": "r²SCAN+U+rVV10 (U = 3 eV on Cu)", "starting_structure": "a calculated one from the Alexandria database"}, "ground_state": {"method": "r²SCAN+U+rVV10", "program": "dft", "energy_above_hull_meV_per_atom": 173, "magnetic_order": "antiferromagnetic", "kind_of_order_is_decided_in_this_method": false}, "notes_on_the_results": {"notes": ["Without a U, this fit gave KCuF₃ five times its measured temperature, so with spins on Cu none of the figures below is given as a value.", "They are fitted to E = −Σ J e·e over pairs of unit vectors, so a positive J favours parallel spins. There are 5 couplings, out to 6.7 Å, which take in those of longer bonds. The fit misses the energies by 0.01 meV per spin, where those energies span 0.60 meV per spin. The spins are Cu 1.0 μB, by the orders' net moments. One of the orders lies 0.06 meV per spin below the calculated order.", "The chief couplings in meV, each with the first atom's number of such neighbours and how their spins lie: Cu–Cu −0.26 (2 at 2.93 Å, opposed), −0.06 (2 at 5.85 Å, parallel), −0.05 (2 at 6.47 Å, opposed), +0.09 (2 at 6.62 Å, opposed), +0.01 (4 at 6.67 Å, parallel).", "All of one atom's couplings add up to: Cu +0.34 meV. In such a sum each counts as positive where it favours this order. In the model, parallel spins lie 0.44 meV per spin above this order, with the structure held.", "Cooled in UppASD, the model ends in a spiral or canted state, 0.07 meV per spin below this order. That gain is 30.0% of the cooled state's energy. In that state the Cu–Cu pairs at 2.93 Å that are opposed in this order have a mean cosine of −0.79, and the Cu–Cu pairs at 6.62 Å that are opposed in this order have a mean cosine of +0.74.", "In a classical Monte Carlo (UppASD) the cooled state orders at 0.47 K, against 1.9 K in mean field. That state isn't the collinear order that was calculated. The Curie–Weiss temperature is −2.1 K for these classical spins.", "The remaining notes are on the crystal's structure and ground state.", "The crystal's relaxation moved far from the starting structure.", "The magnetic order is undecided, since the lowest states are too close to rank with confidence.", "The gap depends on the order: in r²SCAN+U+rVV10 and on the same k-points, another state, with a net moment of 1.0 μB per formula unit, has a gap that is 0.13 eV narrower."]}, "run_times": {"this_property": ["r²SCAN+U+rVV10 single point, 14 runs (spin-polarised): from 12 s (18 atoms, 75 k-points) to 90 s (36 atoms, 40 k-points) on 16 vCPUs, summing to 8.0 min.", "UppASD, classical Heisenberg Monte Carlo temperature scan with the model's ground state (2 spins and 12 couplings per cell, supercells of some thousands of spins): 37 s on 16 vCPUs (AMD EPYC).", "Together these used 2.3 vCPU-hours."]}}